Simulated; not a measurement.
{"material": "amorphous SiO₂/largely crystalline HfO₂ with an oxide layer of 50% Ca and 50% Ga", "family": "dipole layers between amorphous silica and largely crystalline hafnia", "design": {"dopant": "Ca", "codopant": "Ga", "share": 50}, "added_cations_1e14_per_cm2": {"Ca": 3.63, "Ga": 3.63}, "method": "Learned potentials made this structure. NEP89 quenched the two films, and PET-MAD relaxed them, and then, with every mass set to 25 u, melted the middle of the stack at 5000 K, held it at 3200 K for 4.5 ps, cooled it to 1400 K in 9 ps and then to 100 K, and relaxed it. r²SCAN at 500 eV (PAW, Γ point, dipole correction) then relaxed it for up to 12 steps, towards 0.12 eV/Å. Atoms tagged 0 stayed where the potentials put them, and those tagged 2 moved as one body. The undoped stacks' and crystalline oxides' values were calculated beforehand in the DFT code, with the same PAW files. A threshold shift is the vacuum step of a blank, which is the same stack with a layer of HfO₂, less this stack's.", "check_against_measurements": "This method missed its check: for six elements, differences between mean shifts were 0.32 V off, where 0.25 was allowed and predicting no change gives 0.44. That supports a large change's direction, and not its size. The other quantities are unchecked. No measured shift was compared for Ca. No measured shift was compared for Ga.", "limits": "There is no silicon channel, gate metal or fixed charge, and the layer was put at the interface by hand. The potentials have no explicit long-range electrostatics. PET-MAD's energies favour large dipoles more than r²SCAN's do, so it probably exaggerates differences between layers. The slab's free faces can set its gap. The melt's height is fixed by an assumed volume for each oxide, which the added thickness mostly repeats.", "note": "This is one small glass. Its step scatters from glass to glass by 0.6 to 1.2 V, depending on the layer, so only the mean of many is a prediction. A state's shares are as the DFT code divides it among the atoms, and another division would give other shares.", "zero_of_the_shifts": "The blank only adds HfO₂ to HfO₂, which should shift nothing, yet its vacuum step lies 0.26 ± 0.05 V from that of the stack with no layer, for an unknown cause. So the zero of these shifts is unsure by about that much, and those from the blank were mostly more negative than the measured ones.", "threshold_shift_of_all_cells_V": {"mean": -0.454, "standard_error": 0.081, "cells": 127, "mean_from_the_stack_with_no_layer": -0.193}, "r2SCAN": {"vacuum_step_hafnia_less_silica_eV": -2.467, "slab_gap_eV": 2.932, "highest_filled_state_shares": {"O": 0.95, "Si": 0.04, "Hf": 0.0, "Ga": 0.0, "Ca": 0.01}, "lowest_empty_state_shares": {"O": 0.48, "Si": 0.01, "Hf": 0.46, "Ga": 0.03, "Ca": 0.02}, "threshold_shift_V": 1.072, "largest_force_left_eV_per_angstrom": 0.117, "dopants": {"Ca": {"effective_coordination_number": 4.96, "oxygen_bond_angstrom": 2.34, "share_of_its_oxygens_on_Si": 0.67, "share_of_its_oxygens_on_Hf": 0.33}, "Ga": {"effective_coordination_number": 4.06, "oxygen_bond_angstrom": 1.866, "share_of_its_oxygens_on_Si": 0.46, "share_of_its_oxygens_on_Hf": 0.46}}, "Si_O_Si_bridges": 40, "oxygens_on_one_Si": 16, "O_O_bonds": 0}, "structure_from_the_learned_potentials": {"cell_angstrom": [10.5, 10.5, 29.0], "elements": "O O Si O Si O O O O O Si Si O O O O O O O Si O O Si O O O O O Si O O O O Si O Si O Si O O Si O O O Si O O O Si O Si Si Si Si Si O O O O O O O O O Si Si Si Si O Si O Si O O O Hf O O O O O O O Hf Hf O O O O O Hf Hf O O O O O O Hf Hf O O Hf O Hf O O Hf Hf O Hf Hf O O Hf O Hf O O Hf O O O O O O Hf O Hf O O Hf O O O Hf O Hf Hf O O Hf Hf O Ga Ga Ca O Ca O O O O Ga O Ca O O Ca O Ga O", "tags": "111011001000011111000100110010101011101010011011010000000011000001111111212212121112222111212211112111111221122112221222212122221122111211222112111111111111111111", "positions_angstrom": [[0.633, 6.053, 11.995], [10.327, 4.274, 9.639], [1.513, 0.667, 9.524], [2.556, 7.418, 8.842], [0.503, 1.573, 18.27], [10.499, 1.28, 9.446], [2.048, 0.667, 8.014], [3.734, 3.728, 6.081], [1.504, 9.591, 10.002], [0.396, 8.59, 7.797], [4.088, 7.032, 8.491], [5.14, 9.681, 6.962], [4.251, 5.845, 7.404], [1.666, 2.535, 14.563], [5.021, 0.059, 11.558], [0.065, 5.231, 16.228], [0.105, 7.43, 10.006], [8.767, 4.255, 17.719], [7.866, 5.01, 7.692], [4.957, 4.532, 6.765], [5.914, 10.472, 8.164], [8.238, 10.493, 9.42], [1.022, 4.642, 8.655], [4.654, 8.32, 7.701], [8.534, 2.092, 10.965], [6.415, 8.806, 10.259], [7.579, 8.41, 7.993], [7.849, 2.363, 8.431], [1.498, 3.864, 13.601], [9.134, 9.117, 5.92], [0.734, 0.292, 15.218], [1.551, 3.405, 7.743], [6.9, 4.216, 10.118], [1.189, 8.236, 9.145], [7.22, 9.592, 12.637], [9.959, 7.154, 11.467], [5.112, 7.911, 12.245], [7.139, 3.821, 8.511], [3.003, 6.612, 11.713], [9.204, 5.132, 5.549], [1.962, 5.375, 11.295], [6.347, 9.361, 5.887], [3.873, 10.435, 6.289], [2.219, 5.092, 9.729], [5.942, 9.215, 11.73], [7.524, 7.031, 5.806], [5.133, 5.198, 11.892], [3.42, 1.42, 13.047], [2.306, 0.413, 6.431], [2.703, 1.298, 10.486], [7.704, 5.474, 6.143], [7.001, 9.549, 8.987], [0.225, 5.644, 5.936], [2.143, 3.384, 6.201], [7.676, 8.526, 6.367], [5.615, 3.677, 7.982], [6.231, 4.824, 5.737], [2.024, 1.841, 5.698], [4.885, 6.702, 9.83], [10.414, 3.608, 13.33], [0.423, 7.21, 5.48], [0.58, 5.734, 7.53], [1.295, 9.807, 5.765], [1.266, 4.502, 5.372], [0.193, 8.676, 6.205], [4.616, 6.613, 11.406], [9.933, 3.833, 16.626], [8.843, 1.511, 9.532], [8.553, 6.518, 11.641], [5.998, 3.897, 11.473], [9.097, 2.921, 15.585], [3.952, 1.361, 11.557], [9.127, 6.774, 21.793], [6.964, 3.605, 12.717], [7.378, 9.526, 23.567], [5.63, 8.237, 23.187], [5.16, 10.165, 17.715], [2.132, 4.254, 21.604], [9.156, 0.834, 13.465], [3.882, 1.844, 23.626], [0.95, 7.836, 15.298], [7.55, 6.332, 16.264], [7.623, 5.447, 19.902], [9.134, 2.995, 23.192], [0.379, 0.41, 22.093], [5.636, 4.245, 21.607], [0.383, 1.844, 23.62], [6.023, 8.814, 15.139], [9.864, 0.477, 17.817], [3.696, 0.839, 16.067], [9.128, 8.238, 23.186], [8.96, 9.625, 19.416], [3.875, 9.528, 23.561], [7.379, 7.086, 23.614], [5.613, 2.665, 17.647], [3.987, 0.226, 19.892], [3.832, 5.391, 19.971], [2.475, 5.381, 17.819], [7.379, 5.655, 22.087], [4.347, 9.219, 15.952], [7.315, 0.149, 19.851], [7.503, 8.168, 19.79], [5.696, 9.285, 19.483], [3.159, 9.481, 14.387], [2.205, 9.63, 19.455], [3.877, 7.088, 23.613], [3.879, 4.283, 23.559], [2.067, 4.262, 19.492], [1.756, 6.203, 16.028], [0.375, 9.529, 23.558], [3.878, 5.657, 22.087], [7.554, 6.742, 18.328], [5.85, 7.778, 18.01], [7.384, 1.842, 23.628], [3.88, 0.41, 22.099], [0.381, 4.284, 23.555], [4.158, 6.597, 18.283], [5.633, 9.496, 21.609], [2.13, 6.776, 21.789], [5.634, 2.992, 23.194], [2.132, 1.524, 21.805], [2.107, 5.166, 14.422], [5.629, 6.77, 21.797], [1.388, 8.79, 17.853], [2.127, 9.5, 21.603], [9.132, 4.249, 21.604], [2.132, 2.996, 23.189], [5.633, 1.521, 21.812], [4.12, 1.386, 17.951], [7.323, 2.854, 19.788], [9.13, 1.524, 21.808], [7.381, 0.407, 22.1], [0.333, 5.192, 19.934], [3.674, 2.929, 19.315], [8.998, 8.358, 17.746], [2.128, 8.24, 23.183], [3.763, 8.188, 19.457], [5.608, 3.796, 19.43], [0.379, 5.659, 22.082], [7.384, 4.282, 23.562], [9.124, 9.499, 21.607], [9.015, 3.788, 19.678], [0.05, 9.278, 16.394], [0.38, 7.088, 23.609], [7.506, 7.93, 15.5], [10.245, 1.944, 14.398], [6.937, 4.013, 16.239], [10.233, 8.519, 12.39], [7.206, 1.436, 12.516], [8.937, 8.897, 15.02], [5.01, 2.588, 11.222], [0.234, 2.528, 19.588], [3.564, 7.365, 16.459], [2.566, 0.826, 14.574], [5.776, 5.28, 18.06], [1.878, 8.126, 13.179], [0.627, 2.866, 17.228], [2.243, 4.025, 12.149], [9.064, 4.254, 11.495], [0.346, 10.272, 20.048], [8.982, 9.543, 13.261], [2.008, 0.931, 18.309]]}, "structure_after_r2SCAN": {"cell_angstrom": [10.5, 10.5, 29.0], "elements": "O O Si O Si O O O O O Si Si O O O O O O O Si O O Si O O O O O Si O O O O Si O Si O Si O O Si O O O Si O O O Si O Si Si Si Si Si O O O O O O O O O Si Si Si Si O Si O Si O O O Hf O O O O O O O Hf Hf O O O O O Hf Hf O O O O O O Hf Hf O O Hf O Hf O O Hf Hf O Hf Hf O O Hf O Hf O O Hf O O O O O O Hf O Hf O O Hf O O O Hf O Hf Hf O O Hf Hf O Ga Ga Ca O Ca O O O O Ga O Ca O O Ca O Ga O", "tags": "111011001000011111000100110010101011101010011011010000000011000001111111212212121112222111212211112111111221122112221222212122221122111211222112111111111111111111", "positions_angstrom": [[0.556, 5.992, 11.991], [10.352, 4.289, 9.678], [1.496, 0.658, 9.513], [2.556, 7.418, 8.842], [0.341, 1.324, 18.248], [10.487, 1.268, 9.416], [2.048, 0.667, 8.014], [3.734, 3.728, 6.081], [1.493, 9.588, 10.004], [0.396, 8.59, 7.797], [4.088, 7.032, 8.491], [5.14, 9.681, 6.962], [4.251, 5.845, 7.404], [1.549, 2.368, 14.535], [4.959, 0.016, 11.526], [-0.087, 5.022, 16.222], [0.122, 7.41, 10.011], [8.592, 4.057, 17.707], [7.866, 5.01, 7.692], [4.957, 4.532, 6.765], [5.914, 10.472, 8.164], [8.215, 10.495, 9.466], [1.022, 4.642, 8.655], [4.654, 8.32, 7.701], [8.559, 2.1, 10.957], [6.383, 8.789, 10.241], [7.579, 8.41, 7.993], [7.849, 2.363, 8.431], [1.391, 3.722, 13.595], [9.134, 9.117, 5.92], [0.597, 0.107, 15.216], [1.551, 3.405, 7.743], [6.867, 4.172, 10.13], [1.189, 8.236, 9.145], [7.098, 9.512, 12.66], [9.898, 7.102, 11.422], [5.006, 7.87, 12.213], [7.139, 3.821, 8.511], [2.941, 6.48, 11.745], [9.204, 5.132, 5.549], [1.871, 5.276, 11.282], [6.347, 9.361, 5.887], [3.873, 10.435, 6.289], [2.227, 5.063, 9.724], [5.854, 9.157, 11.701], [7.524, 7.031, 5.806], [5.119, 5.156, 11.931], [3.367, 1.313, 13.068], [2.306, 0.413, 6.431], [2.655, 1.299, 10.5], [7.704, 5.474, 6.143], [7.001, 9.549, 8.987], [0.225, 5.644, 5.936], [2.143, 3.384, 6.201], [7.676, 8.526, 6.367], [5.615, 3.677, 7.982], [6.231, 4.824, 5.737], [2.024, 1.841, 5.698], [4.846, 6.653, 9.842], [10.302, 3.502, 13.35], [0.423, 7.21, 5.48], [0.58, 5.734, 7.53], [1.295, 9.807, 5.765], [1.266, 4.502, 5.372], [0.193, 8.676, 6.205], [4.542, 6.54, 11.408], [9.767, 3.634, 16.622], [8.842, 1.508, 9.523], [8.484, 6.477, 11.557], [5.97, 3.85, 11.488], [8.942, 2.73, 15.572], [3.898, 1.316, 11.569], [8.963, 6.443, 21.776], [6.927, 3.522, 12.731], [7.214, 9.195, 23.55], [5.466, 7.906, 23.17], [4.984, 9.878, 17.697], [1.968, 3.923, 21.587], [9.052, 0.702, 13.44], [3.718, 1.513, 23.609], [0.798, 7.642, 15.27], [7.396, 6.11, 16.225], [7.423, 5.138, 19.889], [8.97, 2.664, 23.175], [0.215, 0.079, 22.076], [5.472, 3.914, 21.59], [0.219, 1.513, 23.604], [5.849, 8.55, 15.118], [9.707, 0.223, 17.804], [3.538, 0.629, 16.064], [8.964, 7.907, 23.169], [8.799, 9.337, 19.388], [3.711, 9.197, 23.544], [7.215, 6.755, 23.597], [5.469, 2.398, 17.631], [3.83, -0.065, 19.877], [3.687, 5.112, 19.948], [2.309, 5.146, 17.806], [7.215, 5.324, 22.07], [4.181, 8.991, 15.912], [7.148, -0.154, 19.836], [7.367, 7.866, 19.771], [5.534, 8.989, 19.463], [3.018, 9.312, 14.356], [2.043, 9.349, 19.42], [3.713, 6.757, 23.596], [3.715, 3.952, 23.542], [1.929, 3.999, 19.461], [1.592, 6.019, 16.036], [0.211, 9.198, 23.541], [3.714, 5.326, 22.07], [7.412, 6.455, 18.289], [5.708, 7.492, 18.023], [7.22, 1.511, 23.611], [3.716, 0.079, 22.082], [0.217, 3.954, 23.538], [4.006, 6.329, 18.252], [5.469, 9.165, 21.592], [1.966, 6.445, 21.772], [5.47, 2.661, 23.177], [1.968, 1.193, 21.788], [2.018, 4.994, 14.448], [5.465, 6.439, 21.78], [1.246, 8.533, 17.808], [1.963, 9.169, 21.586], [8.968, 3.918, 21.587], [1.968, 2.665, 23.172], [5.469, 1.19, 21.795], [3.977, 1.119, 17.937], [7.164, 2.556, 19.76], [8.966, 1.193, 21.791], [7.217, 0.076, 22.083], [0.18, 4.899, 19.92], [3.519, 2.665, 19.289], [8.85, 8.098, 17.718], [1.964, 7.909, 23.166], [3.602, 7.9, 19.444], [5.471, 3.534, 19.386], [0.215, 5.328, 22.065], [7.22, 3.951, 23.545], [8.96, 9.168, 21.59], [8.84, 3.501, 19.651], [-0.101, 9.083, 16.347], [0.216, 6.758, 23.592], [7.364, 7.716, 15.474], [10.124, 1.814, 14.366], [6.765, 3.794, 16.148], [10.139, 8.438, 12.394], [7.166, 1.352, 12.394], [8.774, 8.731, 15.009], [4.963, 2.547, 11.259], [0.04, 2.224, 19.588], [3.425, 7.135, 16.44], [2.446, 0.663, 14.544], [5.616, 5.006, 17.996], [1.746, 7.949, 13.169], [0.444, 2.648, 17.239], [2.118, 3.917, 12.14], [9.03, 4.234, 11.504], [0.186, 9.945, 20.032], [8.854, 9.416, 13.257], [1.842, 0.679, 18.304]]}, "run_times": ["melt and quench of 2 cells with the learned potential PET-MAD, 64 runs (162 atoms): 1,924 to 5,153 s each on 4 vCPUs (AMD EPYC, Intel Xeon).", "r²SCAN relaxation, 127 runs (162 atoms): 104 to 951 s each on 16 vCPUs (AMD EPYC, Intel Xeon).", "HSE06 single point, 4 runs (162 atoms): 453 to 1,264 s each on 16 vCPUs (AMD EPYC, Intel Xeon)."]}